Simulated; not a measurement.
{"formula": "ZrNbW", "space_group": "Imma", "property": "optical response and colour of a metal", "method": {"name": "r²SCAN", "program": "dft", "known_error": "In our tests on 21 metals, its reflectance near 633 nm missed the measured one by 4 percentage points in the median, but by 19 to 28 in copper, TiN and AuAl₂, and in an earlier test by 38 in VN."}, "notes": ["The spectrum is that of independent particles, without local fields or spin–orbit coupling. The free electrons' damping isn't calculated, but taken as 0.1 eV. The transitions between bands are smeared by 0.1 eV, and their lifetimes, which would smooth peaks and dips, are left out.", "A reflectance is a flat surface's at normal incidence, and the colour is that of its mirror reflection in daylight. They and ε are means over polarisations. The film is free-standing and has that mean ε, and the sunlight is AM1.5G. The sphere is far smaller than the wavelength, and a value for a range is a mean over photon energy.", "The lowest plasmon is taken as the first energy at which ε₁ rises through zero with an ε₂ under 2, or under 5 if that zero is sharp. The strongest peak of energy loss can lie far higher. Over 8 eV ε₁ often grazes zero, so the plasmon can be many eV wide, and another zero could have counted. Its energy hasn't been tested against measurement."], "values": {"unscreened_plasma_energy_of_free_electrons_eV": 4.49, "least_unscreened_plasma_energy_over_polarisations_eV": 4.3, "polarisation_of_plasmon_and_onset": "along a", "lowest_plasmon_eV": 9.94, "interband_onset_eV": null, "reflectance_percent": {"450 nm": 61, "550 nm": 63, "633 nm": 60, "650 nm": 59}, "permittivity_at_633_nm": {"ε1": 5.0, "ε2": 34}, "interband_ε2": {"0.5 eV": 83, "0.75 eV": 58, "1 eV": 38, "1.25 eV": 35, "1.5 eV": 29, "2 eV": 34, "3 eV": 18, "5 eV": 11}, "colour_CIELAB": {"L*": 83, "a*": -2, "b*": 0, "C*": 2}, "sunlight_absorbed_by_an_opaque_piece_percent": 37, "daylight_through_a_10_nm_film_percent": 12, "width_of_hyperbolic_range_eV": 0.0, "absorption_of_a_small_sphere_in_water_um2_per_um3": {"400 to 700 nm": 10, "700 to 1350 nm": 4.1}, "mean_interband_ε2_from_800_to_2500_nm": 46}, "structure": {"cell": {"a": 5.411, "b": 5.527, "c": 7.735}, "sites": [["Zr", "4e", 0, 0.25, 0.6236], ["Nb", "4a", 0, 0, 0], ["W", "4c", 0.25, 0.25, 0.25]], "relaxed_in": "r²SCAN", "starting_structure": "a calculated one from the Alexandria database"}, "ground_state": {"method": "r²SCAN", "program": "dft", "energy_above_hull_meV_per_atom": 37, "magnetic_order": "none"}, "notes_on_the_results": {"notes": ["The free electrons' plasma energy is 4.49 eV (4.8 along a, 4.3 along b and 4.3 along c). The plasmon is given for light polarised along a, where the crystal conducts best. That polarisation's ε₁ first rises through zero at 1.44 eV, but with an ε₂ of 31 that is too damped to count as a plasmon. The lowest zero that is sharp, or has little loss, is the plasmon at 9.94 eV.", "For light polarised along a, the ε₂ of the transitions between bands is already over 1 at 0.3 eV, the lowest energy that is looked at, so no onset is given. A clear window, in which it stays under 1 just above the plasmon, is looked for only where the plasmon lies under 5 eV.", "At 633 nm, depending on the polarisation, it reflects 58% along a, 60% along b and 60% along c, a contrast of 2 points.", "The absorption of a small sphere of it in water has no strong, clear peak between 0.5 and 5 eV, but rises to 47 μm² per μm³ by 5 eV. The sphere's plasmon needs ε₁ near −3.5 and a small ε₂.", "From 1.33 eV to 1.43 eV, ε₁ is negative for one polarisation and positive for another, and that is the widest of several such stretches. But to count as hyperbolic it has to be larger in size than ε₂ in both, and no such range is 0.05 eV wide. Within that stretch it comes nearest at 1.38 eV, where ε is −1.2 + 33i along a, 0.62 + 32i along b and 1.3 + 31i along c."]}, "run_times": {"this_property": ["r²SCAN single point with independent-particle optics (6 atoms, 8×8×8 k-mesh, 104 bands, k·p interpolation between the k-points): 68 s on 4 vCPUs (AMD EPYC)."]}}